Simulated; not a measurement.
{"formula": "KCrW2O8", "space_group": "P-3m1", "property": "refractive index and optical absorption", "method": {"name": "r²SCAN+U by independent particles, moved to HSE06's gap, without excitons, local fields, phonons or spin–orbit coupling", "program": "dft", "known_error": "We have no test on magnets, and in our tests on 54 other crystals with direct gaps over 1.2 eV, it missed the refractive index measured below the gap by 3% on average."}, "notes": ["In a magnet one shift for all transitions is crude, and those within an ion's own shell, which colour many such crystals, are missing. If p, d or f levels of W form a band edge, spin–orbit coupling mixes them, which can brighten a weak or forbidden transition, though not one that parity forbids, and can shrink the spread between polarisations.", "The onsets share the error of HSE06's gap. In our tests on 44 magnetic insulators of 3d metals, HSE06 missed the measured gap, mostly an edge of absorption, by 0.7 eV on average, and was usually too wide.", "The remaining notes are on the crystal's structure and ground state.", "In our tests on oxides, the gap in r²SCAN with a U missed measured ones by 0.5 eV on average, and was about as often too wide as too narrow.", "r²SCAN+U can choose the wrong magnetic order, or give one to a crystal that really has none."], "caution": "Some of these results are doubtful; see the notes after them.", "structure": {"cell": {"a": 5.673, "c": 7.009}, "sites": [["K", "1a", 0, 0, 0], ["Cr", "1b", 0, 0, 0.5], ["W", "2d", "1/3", "2/3", 0.2549], ["O", "2d", "1/3", "2/3", 1.0064], ["O", "6i", 0.1605, 0.8395, 0.3342]], "relaxed_in": "r²SCAN+U (U = 1 eV on Cr and 3 eV on W)", "starting_structure": "a calculated one from the Open Quantum Materials Database"}, "values": {"refractive_index_at_long_wavelengths": 1.84, "electronic_permittivity": 3.38, "refractive_index_at_589_nm": 1.87, "refractive_index_at_589_nm_by_polarisation": {"across c": 1.87, "along c": 1.88}, "birefringence_at_long_wavelengths": 0.015, "birefringence_at_589_nm": 0.011, "abbe_number": 34, "onset_of_direct_absorption_at_1_per_μm_eV": 4.89, "onset_above_band_gap_eV": 0.22, "onset_of_direct_absorption_at_10_per_μm_eV": 5.51, "direct_absorption_at_589_nm_per_μm": 0, "efficiency_of_an_ideal_solar_cell_0.5_μm_thick_by_direct_absorption_percent": 0.0}, "ground_state": {"method": "r²SCAN+U", "program": "dft", "energy_above_hull_meV_per_atom": 35, "magnetic_order": "antiferromagnetic"}, "notes_on_the_results": {"notes": ["Every transition is moved up by 1.32 eV, which makes the least direct gap 4.84 eV, as in HSE06. The band gap in HSE06 is 4.67 eV, and without phonons nothing is absorbed between the two.", "The transition across r²SCAN+U's least direct gap is forbidden or nearly so: its Kane energy 2|p|²/m is under 0.01 eV. The first transition at that point whose mean Kane energy is 1 eV or more lies 1.24 eV higher.", "Some polarisation reaches 1 per μm at 4.88 eV, and at 5.41 eV all of them do, a spread of 0.53 eV. By axis, it is first reached at 4.89 eV across c and 5.41 eV along c.", "Up to 12 eV, the mean ε₂, smoothed by 0.1 eV, has 5 peaks, of which the lowest in energy and the most prominent are 0.36 at 5.0 eV, 5.1 at 7.2 eV, 4.5 at 9.8 eV and 3.3 at 11.5 eV.", "The order of its spins splits polarisations that the given structure makes alike, so the spread of the onsets is unsure, and the birefringence may owe something to that order."]}, "run_times": {"this_property": ["HSE06 single point with band energies (24 atoms, 16 k-points, bands at 6 k-points, spin-polarised): 36 s on 16 vCPUs (AMD EPYC).", "r²SCAN+U single point with independent-particle optics (24 atoms, 144 k-points, 209 bands, k·p interpolation between the k-points, spin-polarised): 3.7 min on 16 vCPUs (Intel Xeon).", "r²SCAN+U single point with independent-particle optics (24 atoms, 144 k-points, 1 k-point for the optics, 75 empty bands, spin-polarised): 79 s on 16 vCPUs (Intel Xeon).", "Together these used 90 vCPU-minutes."]}}